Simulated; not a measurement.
{"formula": "CrO(SeO4)", "space_group": "P-1", "property": "dielectric response", "method": {"name": "r²SCAN finite displacements for the vibrations and the Born charges, by forces and Berry phases, and PBEsol+U (U = 2.8 eV on Cr) perturbation theory for the electronic permittivity, at 0 K, in its magnetic order", "program": "dft", "known_error": "In our tests on magnetic insulators, nearly all with a U, PBEsol's electronic permittivity on its own structures was typically 17% above the measured one (17 crystals, whose mean errors ran from 5 to 40%), and in CrN, where it stood in as it does here, both permittivities were about 35% above those of one measured film."}, "notes": ["The indices and the reflectance, at normal incidence, hold well below the gap and above the vibrations, and the polarisability is by Clausius and Mossotti's relation. A single permittivity is a mean over directions, and the single index and the reflectance follow from the mean electronic permittivity. The principal indices are listed lowest first, and the birefringence is their spread.", "Tensors have x along a and y in the plane of a and b, and a Born tensor is that of the atom at its site's listed position, with a row for each direction of the field. An element's sites are numbered in the structure's order.", "The listed frequencies are harmonic, at Γ and transverse, with each degenerate set given once. Stability away from Γ wasn't calculated.", "The remaining notes are on the crystal's structure and ground state.", "r²SCAN can choose the wrong magnetic order, or give one to a crystal that really has none."], "caution": "Some of these results are doubtful; see the notes after them.", "structure": {"cell": {"a": 5.242, "b": 5.265, "c": 7.008, "alpha": 109.67, "beta": 109.46, "gamma": 91.14}, "sites": [["Cr", "1a", 0, 0, 0], ["Cr", "1b", 0, 0, 0.5], ["Se", "2i", 0.3788, 0.6244, 0.2512], ["O", "2i", 0.0442, 0.9585, 0.7419], ["O", "2i", 0.2507, 0.7336, 0.0482], ["O", "2i", 0.2748, 0.7575, 0.4583], ["O", "2i", 0.2855, 0.3237, 0.6558], ["O", "2i", 0.3174, 0.2908, 0.1579]], "relaxed_in": "r²SCAN", "starting_structure": "a calculated one from the Alexandria database"}, "values": {"static_permittivity": 20.7, "electronic_permittivity": 13.8, "ionic_permittivity": 6.95, "refractive_index": 3.71, "principal_refractive_indices": [2.08, 2.193, 5.673], "birefringence": 3.593, "reflectance_below_the_gap": 0.331, "electronic_polarisability_Å3_per_formula_unit": 16.4, "static_permittivity_tensor": [[14.3, 4.5, -7.0], [4.5, 14.1, -9.9], [-7.0, -9.9, 33.7]], "electronic_permittivity_tensor": [[7.5, 3.35, -7.8], [3.35, 7.88, -8.43], [-7.8, -8.43, 25.9]], "born_charges_e": [{"site": "Cr1", "mean": 2.41, "tensor": [[1.39, 0.38, 1.27], [-1.07, 5.2, 1.76], [5.38, -1.52, 0.65]]}, {"site": "Cr2", "mean": 5.97, "tensor": [[5.08, 2.22, -0.66], [-0.57, 5.1, -1.36], [0.75, -2.88, 7.72]]}, {"site": "Se", "mean": 4.44, "tensor": [[4.71, -0.1, 0.07], [0.14, 4.37, 0.31], [0.27, 0.49, 4.24]]}, {"site": "O1", "mean": -1.68, "tensor": [[-0.3, -1.04, 0.71], [0.54, -1.82, 0.82], [-1.5, 2.51, -2.92]]}, {"site": "O2", "mean": -1.69, "tensor": [[-1.17, 0.6, -0.3], [0.83, -2.33, 0.74], [-0.82, 1.05, -1.57]]}, {"site": "O3", "mean": -1.67, "tensor": [[-2.4, 0.73, 0.75], [0.82, -1.35, -0.47], [0.61, -0.3, -1.25]]}, {"site": "O4", "mean": -1.8, "tensor": [[-2.84, -0.83, -1.06], [-0.77, -1.29, -0.58], [-0.98, -0.52, -1.27]]}, {"site": "O5", "mean": -1.79, "tensor": [[-1.23, -0.67, -0.47], [-0.74, -2.72, -1.0], [-0.65, -1.04, -1.41]]}], "infrared_active_frequencies_cm-1": [125, 162, 210, 236, 241, 247, 255, 299, 318, 363, 368, 389, 428, 467, 488, 516, 647, 783, 805, 822, 893], "permittivity_that_each_adds": [0.18, 0.27, 0.25, 0.84, 0.43, 0.09, 0.12, 0.02, 1.05, 0.29, 1.15, 0.29, 0.05, 0.16, 0.01, 0.0, 0.89, 0.23, 0.25, 0.37, 0.03], "other_optical_frequencies_cm-1": [75, 121, 157, 198, 212, 287, 305, 319, 373, 383, 455, 475, 494, 560, 819, 836, 878, 913], "highest_polar_longitudinal_frequency_cm-1": 937}, "ground_state": {"method": "r²SCAN", "program": "dft", "energy_above_hull_meV_per_atom": 55, "magnetic_order": "antiferromagnetic", "kind_of_order_is_decided_in_this_method": false}, "notes_on_the_results": {"notes": ["Perturbation theory here doesn't take r²SCAN with spin, so the electronic permittivity is PBEsol+U's, on the same structure. HSE06 gave no electronic permittivity. The electrons, or their response, did not reach self-consistency. So PBEsol stood in for HSE06, with a U of 2.8 eV on Cr. In our tests PBEsol+U's value was 8 to 34% above HSE06's in seven magnets, and 81% in one with a narrow gap, so it doesn't compare well with another crystal's in HSE06.", "Of the 6.95 that the ions add to the mean permittivity, 1.15 comes from the vibration at 368 cm⁻¹ (kinetic energy 58% Cr and 38% O), 1.05 from that at 318 cm⁻¹ (71% O, 18% Se and 11% Cr) and 0.89 from that at 647 cm⁻¹ (55% O and 45% Cr). The lowest vibration that adds 0.1 or more is at 125 cm⁻¹ (87% O and 12% Cr), and adds 0.18. The polar vibrations' mean frequency, weighted by what each adds and taken over inverse squares, is 293 cm⁻¹.", "The lowest optical vibration's kinetic energy is 71% O and 29% Se, and the highest one's 95% O.", "With so narrow a gap the electronic permittivity can be far off.", "The structure's symmetry forbids piezoelectricity.", "For comparison, the crystal was relaxed again and calculated wholly in PBEsol, with a U of 2.8 eV on Cr. Its volume there is 0.9% larger. Its gap on the k-mesh is then 0.54 eV. That gives a mean electronic permittivity of 11.19 and a static one of 17.4, with the lowest vibration at 73 cm⁻¹. That relaxation, and any run in PBEsol with phonons or Berry phases, count in this record's times, but not in its values.", "The remaining notes are on the crystal's structure and ground state.", "The magnetic order is undecided, since the lowest states are too close to rank with confidence.", "Without a U, the gap in r²SCAN of a compound with moments on an open d shell can be several times too narrow."]}, "run_times": {"this_property": ["r²SCAN finite-difference Γ-point phonons with their ground state (28 atoms, 120 k-points, spin-polarised): 34 min on 16 vCPUs (AMD EPYC).", "r²SCAN single point with Berry-phase polarisation, 43 runs (28 atoms, 150 k-points, spin-polarised): 40 s to 2.8 min each on 16 vCPUs, summing to 74 min.", "HSE06 single point (28 atoms, 3×3×3 k-mesh, spin-polarised): 49 s on 16 vCPUs (AMD EPYC).", "HSE06 DFPT permittivity and Born charges with their ground state, stopped by an error, 2 runs (28 atoms, 3×3×3 k-mesh, spin-polarised): 9.6 to 14 min each on 32 vCPUs (Intel Xeon).", "PBEsol+U single point, 10 runs (28 atoms, spin-polarised): from 13 s (36 k-points) to 31 s (192 k-points) on 16 vCPUs (AMD EPYC), summing to 2.7 min.", "PBEsol+U search for the lowest filling of the orbitals (28 atoms, 8 k-points, spin-polarised, light settings): 21 s on 4 vCPUs (AMD EPYC).", "PBEsol+U single point with band energies, 6 runs (28 atoms, 120 k-points, spin-polarised): from 25 s (bands at 31 k-points) to 46 s (bands at 198 k-points) on 16 vCPUs, summing to 3.5 min.", "PBEsol+U DFPT permittivity and Born charges with their ground state (28 atoms, 120 k-points, 390-point k-mesh for the density and further k-points of its own for the field's response, spin-polarised): 8.3 min on 32 vCPUs (Intel Xeon).", "PBEsol+U relaxation, 2 runs (28 atoms, spin-polarised): 49 s (120 k-points, 6 steps) and 57 s (60 k-points, 9 steps) on 16 vCPUs (AMD EPYC).", "PBEsol+U DFPT Γ-point phonons, permittivity and Born charges with their ground state (28 atoms, 120 k-points, 390-point k-mesh for the density and further k-points of its own for the field's response, spin-polarised): 12 min on 32 vCPUs (Intel Xeon).", "Together these used 55 vCPU-hours."]}}